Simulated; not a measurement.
{"formula": "NiPt2Zn", "space_group": "Cmmm", "property": "orbital make-up of the electronic states", "method": {"name": "r²SCAN, with Löwdin's projections of the states", "program": "our DFT code", "known_error": "In our tests on 61 crystals, our DFT code and VASP agreed within 0.05 eV on a centre and 1 point on a share nine times in ten, but another choice of orbitals often changes a share by 10 to 60% of itself, and typically moves a centre by 0.1 eV, or by 0.3 for an early metal's d and 0.7 for a metal's p."}, "notes": ["Our DFT code projects the states on free atoms' orbitals, made orthogonal by Löwdin's method, and our own script averages over energy, so counts and shares are approximate.", "A shell's centre is the mean energy of the middle 80% of its filled states, over all its element's atoms, and its marks are the means around their 10% and 90% points. Its count includes its share of the bonds, so a formally empty shell has one too.", "In our tests against measurement (in arXiv:1505.05245 and arXiv:2007.11150), r²SCAN put the d states of Zn and Cd 1.6 to 3.2 eV too high.", "Energies are from the Fermi level, and states are counted down to −12 eV, or −17 for Zn 3d. A shell may have gaps between its marks, so its centre is a mean and needn't be a level. Weight in a distant band can pull a mark far out, and the centre too.", "Densities of states are of both spins, and are converged to about 5%, except beside narrow peaks and in dips. Those at the Fermi level are averaged over about 0.1 eV, so beside a steep edge they take in its tail.", "The rest of the states lies in shells that aren't named, such as most elements' outer s, or in no orbital, as between the atoms. Most metals' empty p shells aren't projected on, so their neighbours' counts and shares take in part of that weight.", "These states are calculated without spin–orbit coupling, which would split Pt 5d.", "The remaining notes are on the crystal's structure and ground state.", "r²SCAN can give a metal moments that are too large, or that the real one lacks, and can choose the wrong order."], "caution": "The crystal's structure or ground state is in some doubt; see the notes after the results.", "structure": {"cell": {"a": 5.559, "b": 7.02, "c": 2.787}, "sites": [["Ni", "2a", 0, 0, 0], ["Pt", "4f", 0.25, 0.25, 0.5], ["Zn", "2b", 0.5, 0, 0]], "relaxed_in": "r²SCAN", "starting_structure": "a calculated one from the Alexandria database"}, "values": {"filled_shells": {"Ni 3d": {"electrons_per_atom": 8.7, "centre_eV": -1.82, "lower_mark_eV": -4.1, "upper_mark_eV": -0.5}, "Pt 5d": {"electrons_per_atom": 9.2, "centre_eV": -3.44, "lower_mark_eV": -5.9, "upper_mark_eV": -1.2}, "Zn 3d": {"electrons_per_atom": 10.0, "centre_eV": -7.3, "lower_mark_eV": -7.7, "upper_mark_eV": -5.9}}, "states_at_the_fermi_level_per_eV_per_atom": 0.56, "mean_states_per_eV_per_atom_in_ranges_from_the_fermi_level": {"−1.5 to 0 eV": 1.23, "−0.3 to 0 eV": 0.66, "0 to 0.3 eV": 0.55, "0 to 1.5 eV": 0.38}, "shares_at_the_fermi_level_percent": {"Ni 3d": 50, "Pt 5d": 32, "the rest": 18}, "states_at_the_fermi_level_per_eV_per_atom_of_its_element": {"Ni 3d": 1.11, "Pt 5d": 0.35, "Zn 3d": 0.008}}, "ground_state": {"method": "r²SCAN", "program": "our DFT code", "energy_above_hull_meV_per_atom": 6, "magnetic_order": "ferromagnetic", "kind_of_order_is_decided_in_this_method": false}, "notes_on_the_results": {"notes": ["Within 1.5 eV of the Fermi level the density of states, per eV and atom and averaged over about 0.1 eV, is highest (1.88) at the lower end of that range. Within 1.5 eV of the Fermi level it is lowest (0.24) at +1.45 eV.", "The remaining notes are on the crystal's structure and ground state.", "The magnetic order is undecided, since the lowest states are too close to rank with confidence."]}, "run_times": {"this_property": ["Our DFT code, r²SCAN single point with density of states (4 atoms, 832 k-points, 5,175-point k-mesh for the density of states, spin-polarised): 32 s on 16 vCPUs (AMD EPYC)."]}}